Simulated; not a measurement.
{"formula": "CrMo2Te4Se2", "space_group": "R3m", "property": "plasma frequency and Fermi velocity", "method": {"name": "r²SCAN+rVV10", "program": "The DFT code and BoltzTraP2 26.3.1", "known_error": "In our tests on 28 metals, its plasma frequencies missed the measured ones by 13% in the median and were mostly too high, most of all in the magnets Fe and FeSn, at 1.7 and 2.6 times the measured."}, "notes": ["BoltzTraP2 interpolated the bands from 507 irreducible k-points. The sums over the Fermi surface are at 300 K, without spin–orbit coupling, averaged over magnetic domains. The plasma frequency is Drude's, unscreened. All electrons are taken to have one mean free path λ, which isn't calculated. Correlations that make electrons heavier are left out.", "These are the figures of the magnetic order that is given, and can change much with that order.", "The remaining notes are on the crystal's structure and ground state.", "Without a U, r²SCAN+rVV10 can turn an insulating sulfide or selenide with moments into a metal, as r²SCAN did GaV₄S₈ in our tests, though most such metals had no gap in HSE06 either.", "r²SCAN+rVV10 can give a metal moments that are too large, or that the real one lacks, and can choose the wrong order."], "caution": "The crystal's structure or ground state is in some doubt; see the notes after the results.", "values": {"plasma_frequency_eV": 1.41, "rms_fermi_velocity_1e5_m_per_s": 2.77, "resistivity_times_mean_free_path_1e-16_ohm_m2": 74.3, "lowest_plasma_frequency_eV": 0.22, "highest_plasma_frequency_eV": 1.72, "resistivity_times_mean_free_path_along_best_axis_1e-16_ohm_m2": 50.0, "resistivity_times_mean_free_path_along_worst_axis_1e-16_ohm_m2": null}, "structure": {"cell": {"a": 3.506, "c": 60.007}, "sites": [["Cr", "3a", 0, 0, 0], ["Mo", "3a", 0, 0, 0.2254], ["Mo", "3a", 0, 0, 0.7734], ["Te", "3a", 0, 0, 0.0767], ["Te", "3a", 0, 0, 0.1369], ["Te", "3a", 0, 0, 0.8619], ["Te", "3a", 0, 0, 0.9221], ["Se", "3a", 0, 0, 0.3085], ["Se", "3a", 0, 0, 0.3582]], "relaxed_in": "r²SCAN+rVV10", "starting_structure": "a calculated one from the Alexandria database"}, "ground_state": {"method": "r²SCAN+rVV10", "program": "dft", "energy_above_hull_meV_per_atom": 109, "magnetic_order": "antiferromagnetic", "kind_of_order_is_decided_in_this_method": false}, "notes_on_the_results": {"notes": ["The plasma frequency is 1.72 eV in the ab plane and 0.22 along c, with a root mean square of 1.41. On their own k-mesh, these sums have 0.24 states per eV and atom at the Fermi level.", "The resistivity times λ is 50.0 × 10⁻¹⁶ Ω m² in the ab plane and 2900 along c, with a harmonic mean of 74.3. A product of over 999 isn't given as a value, since it is only rough, and the k-mesh's noise can make it far too low.", "The remaining notes are on the crystal's structure and ground state.", "The crystal's relaxation began in space group P3m1 with 9 atoms in the primitive cell, and didn't keep that symmetry.", "The magnetic order is undecided, since the lowest states are too close to rank with confidence."]}, "run_times": {"this_property": ["r²SCAN+rVV10 single point with band energies, 5 runs (18 atoms, 384 k-points, spin-polarised): from 2.6 min (bands at 60 k-points) to 6.4 min (bands at 507 k-points) on 16 vCPUs (AMD EPYC), summing to 22 min.", "BoltzTraP2, band interpolation and Boltzmann transport, 3 runs (18 atoms, 14 bands): from 3 s (60 irreducible k-points) to 5 s (507 irreducible k-points) on 4 vCPUs (AMD EPYC), summing to 12 s.", "Together these used 6.0 vCPU-hours."]}}